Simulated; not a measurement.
{"material": "Al0.75Sc0.25N with Y on 16.7% of the cation sites, as a (0001) film at 0% biaxial strain", "series": ["Wurtzites with 8 Y on cation sites, in a cell of 48 formula units, as a film at 0% strain: the host changes", "Al0.75Sc0.25N with 8 X on cation sites, in a cell of 48 formula units, as a film at 0% strain: the element X changes", "Al0.75Sc0.25N with n Y on cation sites, in a cell of 48 formula units, as a film at 0% strain: the number n changes", "Al0.75Sc0.25N with 8 Y on cation sites, in a cell of 48 formula units, as a film: the strain changes"], "method": "Plane-wave PAW DFT in our DFT code, with static nuclei, in a neutral periodic cell of 48 formula units, Al28Sc12Y8N48. Structures were searched with the learned potential PET-MAD, which also proposed the steps, and relaxed on r²SCAN+rVV10's forces at the k-point (¼, ¼, ¼). Values in r²SCAN, PBEsol and LDA are each relaxed again in that functional, on its own lattice, and HSE06's are single points on the r²SCAN+rVV10 structures. Energies, gaps and charges are taken on four k-points that include Γ, after a search for lower electronic states, which also tries spin in the main method, and in the others if the gap is narrow. A gap is between the last filled and the first empty level there, a defect's included. The smooth cutoff is centred at 570 eV, or 510 eV in HSE06. The film is a bulk cell with no surfaces, whose plane is held at this strain from the same composition's stress-free wurtzite phase (positive is tensile). Its height is free. The cations are in one fixed quasi-random arrangement. Coordinations are Hoppe's effective ones, with their weighted bond lengths. The layered structure is the wurtzite's own cell, relaxed with each column's mean buckling held at zero, so it needn't be a minimum. Two cells' levels are lined up by the mean electrostatic potential at their N atoms. There is no vibrational, surface or interface energy.", "known_errors": ["The checks against measurements give mean differences, for r²SCAN+rVV10 unless another method is named. Our marks were set beforehand. A value's is in brackets, and changes between compositions or stresses have to be within 50% of their size, with 80% going the right way.", "The lattice constant a, against AlScN and GaScN films: 0.8% off on 13 values (mark 1%); the changes are 31% off; 9 of 9 go the right way. This met our marks.", "The ratio c/a, against AlScN, AlBN, GaScN and ZnMgO films: 0.9% off on 20 values (mark 1.5%); the changes are 33% off; 12 of 12 go the right way. This met our marks.", "The HSE06 gap, against AlScN, AlBN, AlYN and ZnMgO films: 12% off on 13 values (mark 10%); the changes are 39% off; 7 of 8 go the right way. This missed our marks.", "The dopant's share past which rock salt is lower than wurtzite, against where it first appears in films: 33% off on 4 values (mark 25%). This missed our marks. It's 49% against 35 to 40% in AlScN, 37% against 58% in ZnMgO, and 19% against 30% in AlCrN.", "Other dopants weren't checked, nor the effects of vacancies or strain.", "VASP's r²SCAN+rVV10 differs by 1% on 7 energies (of 339 meV per formula unit on average).", "In undoped crystals, on 33 energies (of 350 meV per formula unit on average), the differences from the RPA are 3% for r²SCAN+rVV10, 5% for r²SCAN, 9% for PBEsol, 6% for LDA and 4% for HSE06.", "A doped cell's stress-free phases are searched twice, the second time harder. So a lower form may remain.", "Another quasi-random arrangement of the dopants changed 36 energies between phases by 5% on average, and 27 meV per formula unit at most."], "energy_over_the_wurtzite_phase_meV_per_formula_unit": {"layered hexagonal (held flat)": {"r²SCAN+rVV10": 236.9, "r²SCAN": 246.4, "PBEsol": 191.9, "LDA": 187.9, "HSE06": 232.9, "methods_agree_on_the_sign": "yes"}}, "lowest_of_these": {"r²SCAN+rVV10": "wurtzite", "r²SCAN": "wurtzite", "PBEsol": "wurtzite", "LDA": "wurtzite", "HSE06": "wurtzite"}, "changes": {"from": "Al0.75Sc0.25N with Y on 16.7% of the cation sites, stress-free", "the layered hexagonal (held flat) phase's energy over the wurtzite phase's, in meV per formula unit": {"r²SCAN+rVV10": 119.6, "r²SCAN": 120.1, "PBEsol": 112.5, "LDA": 113.0, "HSE06": 120.5, "methods_agree_on_the_sign": "yes"}, "the wurtzite phase's gap, in eV": {"r²SCAN+rVV10": 0.0, "r²SCAN": 0.0, "PBEsol": 0.0, "LDA": 0.0, "HSE06": 0.0, "methods_agree_on_the_sign": "too close to tell"}, "the wurtzite phase's last filled and first empty levels, in eV": {"HSE06": [0.0, 0.0]}}, "phases": {"wurtzite": {"search": "PET-MAD relaxed 17 starts, of which 17 kept this phase, and r²SCAN+rVV10 refined 1.", "r²SCAN+rVV10": {"a_A": 3.352, "c_A": 5.059, "c_over_a": 1.509, "mean_u": 0.4, "least_and_most_buckling_of_a_column_A": [0.27, 0.67], "volume_per_cation_site_A3": 24.61, "by_element": {"Al": {"coordination": 3.9, "bond_A": 1.917, "bader_charge_e": 2.48}, "Y": {"coordination": 4.1, "bond_A": 2.218, "bader_charge_e": 1.97}, "Sc": {"coordination": 4.0, "bond_A": 2.096, "bader_charge_e": 1.88}, "N": {"coordination": 3.6, "bond_A": 1.972, "bader_charge_e": -2.25}}, "mean_stress_in_the_plane_GPa": 0.0}, "r²SCAN": {"a_A": 3.354, "c_A": 5.079}, "PBEsol": {"a_A": 3.358, "c_A": 5.026}, "LDA": {"a_A": 3.335, "c_A": 4.969}, "gap_eV": {"r²SCAN+rVV10": 3.34, "r²SCAN": 3.38, "PBEsol": 2.88, "LDA": 2.84, "HSE06": 4.17}}, "layered hexagonal (held flat)": {"r²SCAN+rVV10": {"a_A": 3.352, "c_A": 4.654, "c_over_a": 1.389, "mean_u": 0.5, "least_and_most_buckling_of_a_column_A": [0.0, 0.0], "volume_per_cation_site_A3": 22.64, "by_element": {"Al": {"coordination": 3.4, "bond_A": 1.871, "bader_charge_e": 2.5}, "Y": {"coordination": 4.4, "bond_A": 2.19, "bader_charge_e": 1.94}, "Sc": {"coordination": 4.3, "bond_A": 2.066, "bader_charge_e": 1.86}, "N": {"coordination": 3.4, "bond_A": 1.937, "bader_charge_e": -2.25}}, "mean_stress_in_the_plane_GPa": -19.5}, "r²SCAN": {"a_A": 3.354, "c_A": 4.685}, "PBEsol": {"a_A": 3.358, "c_A": 4.607}, "LDA": {"a_A": 3.335, "c_A": 4.547}, "gap_eV": {"r²SCAN+rVV10": 1.67, "r²SCAN": 1.74, "PBEsol": 1.22, "LDA": 1.14, "HSE06": 2.36}, "last_filled_and_first_empty_levels'_shifts_from_the_wurtzite_phase_eV": {"HSE06": [1.14, -0.66]}}}, "r²SCAN+rVV10_structure_of_the_wurtzite_phase": {"cell_A": [[10.055, 0.0, 0.0], [0.0, 11.61, 0.0], [0.0, 0.0, 10.118]], "fractional_positions": {"Al": "0.0018 0.0031 0.0048; 0.1622 0.2464 0.0155; 0.9932 0.1571 0.2492; 0.1674 0.4113 0.2459; 0.9944 0.0016 0.5022; 0.9970 0.1534 0.7556; 0.0024 0.4883 0.0119; 0.1596 0.9250 0.2574; 0.0081 0.5102 0.5034; 0.1614 0.7567 0.5113; 0.9971 0.6756 0.7597; 0.1585 0.9220 0.7491; 0.3435 0.1662 0.2580; 0.5027 0.4058 0.2637; 0.5144 0.2490 0.4991; 0.3340 0.4952 0.0197; 0.4964 0.7552 0.0085; 0.5024 0.9229 0.2523; 0.4917 0.7532 0.4998; 0.4912 0.9181 0.7594; 0.8445 0.2420 0.0047; 0.6681 0.1683 0.2468; 0.8335 0.2407 0.4994; 0.6748 0.1585 0.7602; 0.8321 0.7594 0.0116; 0.8333 0.9310 0.2478; 0.6640 0.4952 0.5032; 0.8454 0.9199 0.7652", "Y": "0.1623 0.2464 0.4794; 0.1708 0.4187 0.7594; 0.0076 0.6688 0.2325; 0.6668 0.0125 0.5071; 0.8455 0.4022 0.7297; 0.6684 0.4945 0.9936; 0.8355 0.7534 0.4898; 0.6656 0.6805 0.7494", "Sc": "0.1654 0.7565 0.9803; 0.3218 0.9993 0.0085; 0.4957 0.2490 0.9973; 0.3334 0.9892 0.4858; 0.3292 0.1591 0.7431; 0.4966 0.4082 0.7307; 0.3320 0.6799 0.2412; 0.3348 0.5098 0.4756; 0.3339 0.6723 0.7431; 0.6683 0.9972 0.9866; 0.8353 0.4018 0.2591; 0.6558 0.6696 0.2428", "N": "0.0025 0.0020 0.1921; 0.1675 0.2418 0.2128; 0.9777 0.1542 0.4340; 0.1552 0.4302 0.4364; 0.9984 0.9989 0.6937; 0.1474 0.2363 0.6989; 0.0024 0.1631 0.9494; 0.1702 0.4137 0.9818; 0.0066 0.4816 0.1960; 0.1769 0.7791 0.1806; 0.0218 0.6639 0.4500; 0.1456 0.9137 0.4462; 0.0066 0.5274 0.6902; 0.1540 0.7608 0.7107; 0.9840 0.6565 0.9612; 0.1511 0.9289 0.9347; 0.3310 0.0045 0.2218; 0.5008 0.2483 0.2034; 0.3620 0.1652 0.4472; 0.5113 0.4073 0.4547; 0.3283 0.9871 0.6991; 0.5189 0.2297 0.6901; 0.3170 0.1702 0.9519; 0.4747 0.4160 0.9384; 0.3389 0.4884 0.2142; 0.4963 0.7700 0.1923; 0.3247 0.6906 0.4537; 0.5041 0.9028 0.4356; 0.3401 0.5076 0.6771; 0.4896 0.7723 0.6849; 0.3453 0.6566 0.9628; 0.4870 0.9073 0.9451; 0.6626 0.0068 0.2036; 0.8357 0.2310 0.1902; 0.6727 0.1917 0.4300; 0.8409 0.4157 0.4736; 0.6675 0.9921 0.7375; 0.8338 0.2119 0.6840; 0.6815 0.1757 0.9445; 0.8588 0.3990 0.9552; 0.6580 0.4877 0.2120; 0.8237 0.7711 0.2038; 0.6407 0.6543 0.4574; 0.8450 0.9321 0.4323; 0.6639 0.4969 0.6970; 0.8537 0.7677 0.7092; 0.6660 0.6879 0.9751; 0.8514 0.9147 0.9534"}}, "run_times": ["one phase's search with PET-MAD, and its r²SCAN+rVV10 relaxations in our DFT code, 2 runs (96 atoms): 200 to 244 s each on 8 vCPUs (AMD EPYC).", "one phase's r²SCAN+rVV10 relaxations in our DFT code as a clamped film, with starts and steps from PET-MAD (96 atoms): 154 s on 8 vCPUs (AMD EPYC).", "one route's r²SCAN+rVV10 relaxations and elastic bands in our DFT code, with starts and steps from PET-MAD (96 atoms): 829 s on 8 vCPUs (AMD EPYC).", "r²SCAN+rVV10 single points in our DFT code, with a search for lower electronic states and Bader charges (96 atoms): 924 s on 8 vCPUs (Intel Xeon).", "the phases, bands and saddle relaxed again in r²SCAN, in our DFT code, with steps from PET-MAD (96 atoms): 1,391 s on 8 vCPUs (Intel Xeon).", "r²SCAN single points in our DFT code, with a search for lower electronic states (96 atoms): 501 s on 8 vCPUs (Intel Xeon).", "the phases, bands and saddle relaxed again in PBEsol, in our DFT code, with steps from PET-MAD (96 atoms): 886 s on 8 vCPUs (Intel Xeon).", "PBEsol single points in our DFT code, with a search for lower electronic states (96 atoms): 114 s on 8 vCPUs (Intel Xeon).", "the phases, bands and saddle relaxed again in LDA, in our DFT code, with steps from PET-MAD (96 atoms): 1,162 s on 8 vCPUs (Intel Xeon).", "LDA single points in our DFT code, with a search for lower electronic states (96 atoms): 143 s on 8 vCPUs (Intel Xeon).", "HSE06 single points in our DFT code, with a search for lower electronic states (96 atoms): 932 s on 16 vCPUs (AMD EPYC)."]}